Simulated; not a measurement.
{"formula": "Na2MnCl6", "space_group": "R-3", "property": "effective masses", "method": {"name": "r²SCAN+U+rVV10 without spin–orbit coupling or phonons, as the bare bands' conductivity masses, averaged over each edge's carriers at 300 K", "program": "The DFT code and BoltzTraP2 26.3.1", "known_error": "We have no test on magnets, whose masses depend strongly on the functional and the U."}, "notes": ["A carrier's mass is the harmonic mean over directions.", "The distance to the next band is the least at one k-point, among the states within 0.1 eV of the edge.", "A density-of-states mass is that of one band with both spins which would hold as many carriers.", "The moments are held in their order, which a real crystal may have lost at 300 K. Another order, even of nearly the same energy, can halve or double a heavy mass.", "These masses can depend strongly on the U, and with the same U two codes differed by a quarter in one of our tests. Real carriers in such a crystal may hop as small polarons, which are left out.", "Coordinates of k are in the reciprocal axes of the conventional cell.", "The remaining notes are on the crystal's structure and ground state.", "In our tests on five chlorides and bromides, the gap in r²SCAN with a U was up to 1.5 eV too narrow.", "r²SCAN+U+rVV10 can choose the wrong magnetic order, or give one to a crystal that really has none."], "values": {"electron_mass_mₑ": 2.0, "electron_masses_by_direction_mₑ": {"in the ab plane": 2.6, "along c": 1.4}, "electron_density_of_states_mass_mₑ": 2.5, "effective_density_of_conduction_states_at_300_K_per_cm3": 1e+20, "conduction_bottom_at": "zone-boundary point k = (0, 0.5, 1)", "distance_to_the_next_conduction_band_of_its_spin_eV": 0.27, "distance_to_the_conduction_bottom_of_the_other_spin_eV": 1.88, "hole_mass_mₑ": 1.7, "hole_masses_by_direction_mₑ": {"in the ab plane": 3.1, "along c": 0.86}, "hole_density_of_states_mass_mₑ": 1.1, "effective_density_of_valence_states_at_300_K_per_cm3": 3.1e+19, "valence_top_at": "Γ", "distance_to_the_next_valence_band_of_its_spin_eV": 0.1, "distance_to_the_valence_top_of_the_other_spin_eV": 0.12}, "structure": {"cell": {"a": 6.613, "c": 16.183}, "sites": [["Na", "6c", 0, 0, 0.299], ["Mn", "3a", 0, 0, 0], ["Cl", "18f", 0.0541, 0.307, 0.0818]], "relaxed_in": "r²SCAN+U+rVV10 (U = 1.7 eV on Mn)", "starting_structure": "a calculated one, made by putting other elements into a structure from the Materials Project or the Crystallography Open Database and relaxing it with the learned potential PET-OMat"}, "ground_state": {"method": "r²SCAN+U+rVV10", "program": "dft", "energy_above_hull_meV_per_atom": 14, "magnetic_order": "ferromagnetic"}, "notes_on_the_results": {"notes": ["The remaining notes are on the crystal's structure and ground state.", "The crystal lies 14 meV per atom above another structure of this formula, one from Alexandria in space group P2_1/c."]}, "run_times": {"this_property": ["r²SCAN+U+rVV10 single point with band energies, 5 runs (9 atoms, 256 k-points, spin-polarised): from 10 s (bands at 56 k-points) to 21 s (bands at 215 k-points) on 16 vCPUs, summing to 71 s.", "BoltzTraP2, band interpolation and Boltzmann transport (9 atoms, 12 bands, 530 irreducible k-points): 8 s on 4 vCPUs (AMD EPYC).", "Together these used 19 vCPU-minutes."]}}